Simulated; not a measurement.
{"formula": "WPtAu", "space_group": "P4/nmm", "property": "orbital make-up of the electronic states", "method": {"name": "r²SCAN, with Löwdin's projections of the states", "program": "our DFT code", "known_error": "In our tests on 61 crystals, our DFT code and VASP agreed within 0.05 eV on a centre and 1 point on a share nine times in ten, but another choice of orbitals often changes a share by 10 to 60% of itself, and typically moves a centre by 0.1 eV, or by 0.3 for an early metal's d and 0.7 for a metal's p."}, "notes": ["Our DFT code projects the states on free atoms' orbitals, made orthogonal by Löwdin's method, and our own script averages over energy, so counts and shares are approximate.", "A shell's centre is the mean energy of the middle 80% of its filled states, over all its element's atoms, and its marks are the means around their 10% and 90% points. Its count includes its share of the bonds, so a formally empty shell has one too.", "Energies are from the Fermi level, and states are counted down to −12 eV, or −17 for W 5d. A shell may have gaps between its marks, so its centre is a mean and needn't be a level. Weight in a distant band can pull a mark far out, and the centre too.", "Densities of states are of both spins, and are converged to about 5%, except beside narrow peaks and in dips. Those at the Fermi level are averaged over about 0.1 eV, so beside a steep edge they take in its tail.", "The rest of the states lies in shells that aren't named, such as most elements' outer s, or in no orbital, as between the atoms. Most metals' empty p shells aren't projected on, so their neighbours' counts and shares take in part of that weight.", "These states are calculated without spin–orbit coupling, which would split Au 5d, Pt 5d and W 5d."], "values": {"filled_shells": {"W 5d": {"electrons_per_atom": 4.9, "centre_eV": -3.22, "lower_mark_eV": -6.1, "upper_mark_eV": -0.9}, "Pt 5d": {"electrons_per_atom": 8.9, "centre_eV": -3.97, "lower_mark_eV": -6.4, "upper_mark_eV": -1.5}, "Au 5d": {"electrons_per_atom": 9.7, "centre_eV": -4.2, "lower_mark_eV": -6.4, "upper_mark_eV": -2.1}}, "states_at_the_fermi_level_per_eV_per_atom": 0.41, "mean_states_per_eV_per_atom_in_ranges_from_the_fermi_level": {"−1.5 to 0 eV": 0.59, "−0.3 to 0 eV": 0.39, "0 to 0.3 eV": 0.42, "0 to 1.5 eV": 0.55}, "shares_at_the_fermi_level_percent": {"W 5d": 42, "Pt 5d": 23, "Au 5d": 9, "the rest": 26}, "states_at_the_fermi_level_per_eV_per_atom_of_its_element": {"W 5d": 0.53, "Pt 5d": 0.28, "Au 5d": 0.11}}, "structure": {"origin_choice": 2, "cell": {"a": 2.789, "c": 12.497}, "sites": [["W", "2c", 0.25, 0.25, 0.0863], ["Pt", "2c", 0.25, 0.25, 0.7653], ["Au", "2c", 0.25, 0.25, 0.4105]], "relaxed_in": "r²SCAN", "starting_structure": "a calculated one from the Alexandria database"}, "ground_state": {"method": "r²SCAN", "program": "our DFT code", "energy_above_hull_meV_per_atom": 59, "magnetic_order": "none"}, "notes_on_the_results": {"notes": ["Within 1.5 eV of the Fermi level the density of states, per eV and atom and averaged over about 0.1 eV, is highest (0.99) at the lower end of that range. Within 1.5 eV of the Fermi level it is lowest (0.29) at +0.40 eV."]}, "run_times": {"this_property": ["Our DFT code, r²SCAN single point with density of states (6 atoms, 507 k-points, 3,174-point k-mesh for the density of states): 37 s on 4 vCPUs (AMD EPYC)."]}}